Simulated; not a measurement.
{"formula": "LaFeSn2", "space_group": "P-1", "property": "relaxed structure and formation energy", "method": {"name": "r²SCAN", "program": "dft", "known_error": "On magnetic metals in our tests, it missed measured formation enthalpies by 0.08 eV per atom and volumes by 2% on average. Its competing phases and elements may have used any of our builds. Put on one zero, their energies agreed within 0.13 meV per atom in nine of ten, but about one magnetic run in fifty ended in another state."}, "notes": ["The values with spin–orbit coupling rest on a further run, with no atom moved and the spins started along c. All the others leave it out.", "The hull is built from a list of measured and predicted phases of these elements, in the same method. Most of those were relaxed by a learned potential and then loosely by DFT, which in a few left the potential's cell as it was.", "In our tests the cohesive energies of 22 transition metals missed by 0.4 eV per atom on average, and a compound carries its elements' errors in proportion.", "The states at the Fermi level are averaged over about 0.1 eV.", "A label such as Sn1 counts that element's sites, in the structure's order.", "The formation energy is relative to double hcp La, ferromagnetic bcc Fe and grey Sn.", "r²SCAN puts the magnetic metals Cr, Fe and Co too low in energy beside many of their compounds, so one that has been made can seem unstable, most of all where that element is among its competing phases. In our tests, the formation energies of CoSb, Co₂P, Zr₂Co, HfCo₂, FeGe, FeSi and Cr₃Si lay about 0.1 to 0.2 eV per atom above measured ones, but those of Pt's alloys with Cr or Fe (CrPt₃, FePt, FePt₃ and Fe₃Pt) lay about as far below. r²SCAN puts grey tin, the reference for Sn, about 0.1 eV per atom too far below white tin, the metal (against the real difference in Mehl et al., arXiv:2010.07168). So a metal's formation energy can be about 0.1 eV too high for each Sn atom, as our fit to measured intermetallics also finds, with a wide scatter. That changes its energy above the hull only where elemental Sn is a competing phase.", "r²SCAN can give a metal moments that are too large, or that the real one lacks, and can choose the wrong order."], "structure": {"cell": {"a": 4.625, "b": 4.692, "c": 9.514, "alpha": 104.22, "beta": 90, "gamma": 90.5}, "sites": [["La", "2i", 0.2484, 0.3571, 0.2819], ["Fe", "2i", 0.2283, 0.1364, 0.8652], ["Sn", "2i", 0.249, 0.0856, 0.5928], ["Sn", "2i", 0.2614, 0.7241, 0.0018]], "relaxed_in": "r²SCAN", "before_relaxation": {"source": "a guess, made by putting other elements into a structure that a learned potential had relaxed, and scaling its cell", "space_group": "P2_1/m", "cell": {"a": 4.81, "b": 4.632, "c": 8.842, "beta": 103.76}, "sites": [["La", "2e", 0.1081, 0.25, 0.2068], ["Fe", "2e", 0.3836, 0.25, 0.61], ["Sn", "2e", 0.4456, 0.25, 0.9033], ["Sn", "2e", 0.8244, 0.25, 0.5003]]}}, "values": {"formation_energy_eV_per_atom": -0.411, "energy_above_hull_meV_per_atom": 134, "cohesive_energy_eV_per_atom": 4.19, "band_gap_eV": 0.0, "states_at_fermi_level_per_eV_per_atom": 0.38, "unenhanced_sommerfeld_coefficient_mJ_per_K2_per_mol_of_atoms": 0.89, "density_g_per_cm3": 7.17, "volume_Å3_per_atom": 25.02, "magnetic_order": "antiferromagnetic", "kind_of_order_is_decided_in_this_method": true, "net_moment_μB_per_formula_unit": 0.0, "formation_energy_with_spin_orbit_eV_per_atom": -0.412, "band_gap_with_spin_orbit_eV": 0.0, "states_at_fermi_level_with_spin_orbit_per_eV_per_atom": 0.38, "dimensions_of_bonding": 3, "is_polar": false, "nearest_neighbours_Å": {"Fe–Sn": 2.55, "La–Fe": 3.24}, "neighbours": {"La": "5 Fe at 3.24 to 3.87 Å and 10 Sn at 3.47 to 3.93 Å", "Fe": "5 Sn at 2.55 to 2.75 Å, 5 La at 3.24 to 3.87 Å and 1 Fe at 3.77 Å", "Sn1": "1 Fe at 2.55 Å, 2 Sn at 2.89 and 2.91 Å and 6 La at 3.47 to 3.93 Å", "Sn2": "4 Fe at 2.59 to 2.75 Å, 3 Sn (1 at 3.06, 1 at 3.19 and 1 at 3.39 Å) and 4 La at 3.47 to 3.53 Å"}, "lowest_mixture_of_other_formulas": [{"formula": "La3Sn5", "space_group": "Fdd2", "share_of_atoms": 0.4, "formation_energy_eV_per_atom": -0.801, "structure_is_by_analogy": true}, {"formula": "La2Sn5", "space_group": "Cmmm", "share_of_atoms": 0.35, "formation_energy_eV_per_atom": -0.641, "structure_is_from": "the Materials Project"}, {"formula": "Fe", "share_of_atoms": 0.25}], "energy_above_that_mixture_meV_per_atom": 134}, "notes_on_the_results": {"notes": ["DFT reaches this structure both by itself and after a learned potential has taken the relaxation's first steps. No distortion of lower symmetry was looked for, except any that an order of spins or orbitals brings, so the crystal may be unstable against one.", "The crystal's relaxation began in space group P2_1/m with 8 atoms in the primitive cell, and didn't keep that symmetry.", "No other structure of this formula was found to lie lower."]}, "run_times": {"relaxation_and_ground_state": ["The learned potential PET-OMat, first guess at the structure, which DFT may not use (8 atoms): 12 s on 4 vCPUs (AMD EPYC).", "r²SCAN single point, 12 runs (8 atoms): from 11 s (168 k-points, light settings) to 36 s (140 k-points, spin-polarised, light settings) on 4 vCPUs (AMD EPYC), summing to 4.2 min.", "r²SCAN single point, 21 runs (spin-polarised): from 7 s (8 atoms, 196 k-points, light settings) to 80 s (16 atoms, 240 k-points) on 16 vCPUs, summing to 7.9 min.", "r²SCAN relaxation, 3 runs (spin-polarised): from 8 s (8 atoms, 72 k-points, 6 steps) to 2.6 min (16 atoms, 96 k-points, 9 steps) on 16 vCPUs, summing to 3.3 min.", "r²SCAN single point with band energies (16 atoms, 240 k-points, bands at 304 k-points, spin-polarised): 2.5 min on 16 vCPUs (Intel Xeon).", "r²SCAN single point with density of states (16 atoms, 60 k-points, 480-point k-mesh for the density of states, spin-polarised): 59 s on 16 vCPUs (Intel Xeon).", "r²SCAN+SOC single point with density of states (16 atoms, 60 k-points, 480-point k-mesh for the density of states): 4.9 min on 16 vCPUs (Intel Xeon).", "Together these used 5.5 vCPU-hours."]}}